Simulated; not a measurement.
{"subject": "A step of wet etching: the Si–O bond of Si(OPO(OH)₂)(OSiH₃)₂–OSiH₃, attacked in water by H₃PO₄, with 3 further water molecules", "context": "The cluster is a free molecule that stands for one site of SiO₂, with no lattice to hold it. The etchant is met in hot phosphoric acid. Clusters and etchants are crossed systematically, so this needn't be a workable etch, and one step's rate isn't a film's etch rate.", "cluster_smiles": "O=P(O)(O)O[Si:1](O[SiH3])(O[SiH3])[O:2][SiH3]", "etchant_smiles": "[OH:3]P(O)(O)=O", "numbered_atoms": "1 is the centre, 2 leaves it, and 3 or an atom like it attacks. Protons on N, O, S and halogens are free to move, so the names are of the starting forms.", "total_charge": 0, "method": {"search": "A learned potential (OrbMol-v2), with a correction for the solvent that we fitted to DFT, searched at random for the complexes, intermediates and saddles, with protons passing directly or by way of the other molecules. It kept only paths on which the named etchant breaks the named bond, though a water may bind the centre too, and which leave the cluster's other bonds whole. So an attack by another of the molecules, on another bond or on a capping group may be faster. Most of that search ran on a quicker network that we taught to copy the potential, which then refined the lowest. All structures are closed shells, so no path by way of radicals, or of the solid's own electrons and holes, was searched.", "structures_and_vibrations": "B3LYP-D4 in PySCF, in a C-PCM continuum of water with SMD's radii (but at least 2 Å for metals), then converged the lowest candidates, followed each saddle downhill to both its ends by relaxations in short steps, and gave the vibrations, by differences of its forces. Its basis is def2-SVP on H to F, and def2-TZVP on heavier atoms without the main groups' f functions, with diffuse functions on N, chalcogens and halogens. Every structure, vibration and energy here is from DFT or beyond. ", "energies": "Final energies are single points by PySCF, in the def2-TZVPD basis with density fitting, in SMD's continuum of water at 25 °C, with SMD18's radii for Br and I and at least 2 Å for each metal. Elements past Kr have def2's scalar-relativistic core potentials, and there is no other relativity, no spin–orbit coupling and no counterpoise correction. The second continuum is C-PCM, with 1.2 times the van der Waals radii (1.32 Å for H, and at least 2.4 Å for metals) and no surface tensions. The values in a vacuum are on the same structures. There most ions with two or more negative charges don't bind their last electrons, which only the basis holds in. CCSD(T) is a composite estimate of its basis limit in a vacuum, with ωB97M-V's solvation energy added: Hartree–Fock in quadruple zeta, MP2's correlation extrapolated from triple and quadruple zeta (both by PySCF), and Psi4's DLPNO-CCSD(T) less its local MP2 in triple zeta, with its normal cut-offs, but for a tight one on pairs and looser ones on triples. The bases are jun-cc-pV(n+d)Z for H, B to F and Al to Cl, cc-pwCVnZ for the d block, and aug-cc-pwCVnZ less its highest diffuse shell for the heavier p block, with core potentials from Cu on. The d block's outer cores and the heavier p block's d shells are correlated, and other cores are frozen. On 14 small reactions of ours, the local approximation was 0.014 eV (0.6% of their mean size) from canonical CCSD(T) on average, and at most 0.04 eV (3%), and bound every complex a little too weakly.", "charges_and_bond_orders": "Charges, Wiberg's bond orders (both in intrinsic atomic orbitals) and frontier levels are ωB97M-V's in SMD. Atoms are numbered by their lines in that point's own structure, and angles are in degrees.", "free_energies": "A free energy adds to each method's energy the zero-point and thermal terms of a rigid rotor and harmonic oscillator, with Grimme's free-rotor entropy for soft modes, at 1 mol/L. Each state is the lowest arrangement that was found for it, with no symmetry number or entropy of conformers, so values are for one bond. Changes of conformer and of hydrogen bonds, the moves of protons away from an intermediate's centre or within the reactants' and products' complexes, and a metal's uptake of water are all taken to be fast.", "barriers_and_rates": "The barrier is the largest rise in free energy along the path, from the separate reactants, their complex, or any intermediate that is reached before that rise's top. B3LYP-D4, with estimated thermal terms, judges which minima off the path are so reached. But where such a minimum seemed deep enough to raise the barrier, and its way in lay within about 30 kJ/mol of that top, ωB97M-V at 25 °C settles it for all methods. Every method's barrier is along the path that is lowest by ωB97M-V, which needn't be its own lowest. Rates are Eyring's, with no tunnelling or recrossing. The continuum is that of pure water at 25 °C at every temperature, which is a rough stand-in for a hot or concentrated bath, and its own entropy is counted in the energy. Bringing molecules together costs a gas's entropy here, so a barrier from the separate reactants probably grows too fast with temperature, by roughly 15 kJ/mol in 100 K, and these rates give no reliable activation energy."}, "known_errors": "These calculations missed their check against measurements, in every method. On 31 measured rates of molecules in water, ωB97M-V's barriers are 13 kJ/mol (17%) off on average, which is over a hundredfold in rate. It orders 49 of 53 clearly different pairs of molecules' rates rightly, but its differences are about as far off as the measured ones are large. Against 19 etch rates of Si, Ge and their compounds, each taken as one site's barrier, it's 27 kJ/mol (30%) off, and orders only 16 of 21 clear pairs rightly, so it doesn't predict selectivities. Its 22 activation energies are 30 kJ/mol (51%) too low on average. No molecule tested an oxidation, fluoride's attack on Si, or any bond of Si or Ge but Si–O, and nothing tested HfO₂, ZrO₂, a low-k film or any III–V compound but AlN. For Si–O bonds, ωB97M-V's barriers are 13 kJ/mol (19%) too high on average for four methylsiloxanes with H₃O⁺ and OH⁻, but 30 (30%) too low against six etch rates of silica. In our own tests, three new searches in place of the one, with an earlier and less thorough way of following them up, moved 102 barriers by 4 kJ/mol (6%) on average, 13 of them by over 10, and by at most 26. Converging and vibrating the structures again in a triple-zeta basis on every atom moved 21 smaller cases' barriers by 1.2 kJ/mol (1.4%) on average, and by at most 4. The forces leave out the grid's response. Adding it, on a finer grid, moved 34 structures' free energies by 0.3 kJ/mol on average (0.4% of a typical barrier), and by at most 3.", "separate_reactants": {"about": "The zero of every level is the cluster alone at 1 mol/L, and the etchant together with its waters at 1 mol/L, each in the continuum.", "cluster": {"centre": "Si6", "centre's_charge": 1.96, "centre's_neighbours": [{"atoms": "Si6–O11", "group": "O(Si), which leaves", "length_ang": 1.607, "bond_order": 0.76, "charge": -1.01, "hydrogen_bonds_accepted": 0}, {"atoms": "Si6–O5", "group": "O(P)", "length_ang": 1.663, "bond_order": 0.63, "charge": -0.97, "hydrogen_bonds_accepted": 0, "angle_from_the_leaving_atom": 109}, {"atoms": "Si6–O7", "group": "O(Si)", "length_ang": 1.601, "bond_order": 0.77, "charge": -1.01, "hydrogen_bonds_accepted": 0, "angle_from_the_leaving_atom": 110}, {"atoms": "Si6–O9", "group": "O(Si)", "length_ang": 1.608, "bond_order": 0.75, "charge": -1.01, "hydrogen_bonds_accepted": 0, "angle_from_the_leaving_atom": 112}], "highest_filled_eV": -11.178, "lowest_empty_eV": 0.63}, "etchant_with_its_waters": {"molecules": "H₃PO₄ + 3 H₂O", "highest_filled_eV": -11.023, "imaginary_modes_counted_as_real_per_cm": ["14i"]}}, "mechanism": "associative: the centre takes a new group, and the bond breaks afterwards", "lowest_path_found": [{"point": "the reactants' complex", "molecules": "Si₄H₁₁PO₇ + H₃PO₄ + 3 H₂O", "free_energy_at_25_C_kJ_per_mol": {"ωB97M-V": -8.3, "PBE0-D3(BJ)": -18.6, "r²SCAN-D4": -21.2, "LC-ωPBE-D3(BJ)": -13.4, "ωB97M-V in C-PCM": -14.6}, "energy_without_thermal_terms_by_ωB97M-V_kJ_per_mol": -76.5, "centre": "Si6", "centre's_charge": 1.95, "centre's_neighbours": [{"atoms": "Si6–O11", "group": "O(Si), which leaves", "length_ang": 1.63, "bond_order": 0.71, "charge": -1.0, "hydrogen_bonds_accepted": 1}, {"atoms": "Si6–O5", "group": "O(P)", "length_ang": 1.641, "bond_order": 0.67, "charge": -0.96, "hydrogen_bonds_accepted": 0, "angle_from_the_leaving_atom": 106}, {"atoms": "Si6–O7", "group": "O(Si)", "length_ang": 1.605, "bond_order": 0.76, "charge": -1.0, "hydrogen_bonds_accepted": 0, "angle_from_the_leaving_atom": 109}, {"atoms": "Si6–O9", "group": "O(Si)", "length_ang": 1.596, "bond_order": 0.77, "charge": -1.0, "hydrogen_bonds_accepted": 0, "angle_from_the_leaving_atom": 110}]}, {"point": "saddle 1", "what": "Between the two ends of its descents, Si6–O17 forms and H34 moves from O16 to O4.", "unstable_mode_per_cm": "540i", "that_mode_mostly_changes": ["O16–H34", "O4–H34"], "free_energy_at_25_C_kJ_per_mol": {"ωB97M-V": 18.0, "PBE0-D3(BJ)": 8.7, "r²SCAN-D4": 4.0, "LC-ωPBE-D3(BJ)": 9.5, "ωB97M-V in C-PCM": 12.2}, "energy_without_thermal_terms_by_ωB97M-V_kJ_per_mol": -44.7, "note": "By ωB97M-V, with the thermal terms, it lies under a neighbouring minimum, and so is no barrier from that side.", "centre": "Si6", "centre's_charge": 1.87, "centre's_neighbours": [{"atoms": "Si6–O11", "group": "O(Si), which leaves", "length_ang": 1.658, "bond_order": 0.69, "charge": -1.01, "hydrogen_bonds_accepted": 1}, {"atoms": "Si6–O5", "group": "O(P)", "length_ang": 1.686, "bond_order": 0.6, "charge": -0.95, "hydrogen_bonds_accepted": 0, "angle_from_the_leaving_atom": 118}, {"atoms": "Si6–O7", "group": "O(Si)", "length_ang": 1.638, "bond_order": 0.72, "charge": -1.0, "hydrogen_bonds_accepted": 0, "angle_from_the_leaving_atom": 123}, {"atoms": "Si6–O9", "group": "O(Si)", "length_ang": 1.727, "bond_order": 0.57, "charge": -1.0, "hydrogen_bonds_accepted": 1, "angle_from_the_leaving_atom": 95}, {"atoms": "Si6–O17", "group": "O(P)", "length_ang": 1.932, "bond_order": 0.4, "charge": -0.96, "hydrogen_bonds_accepted": 1, "angle_from_the_leaving_atom": 87}], "other_changing_bonds": [{"atoms": "O4–H34", "length_ang": 1.166, "bond_order": 0.45}, {"atoms": "O16–H34", "length_ang": 1.243, "bond_order": 0.38}]}, {"point": "intermediate 1", "what": "an adduct", "molecules": "Si₄H₁₄P₂O₁₁ + 3 H₂O", "free_energy_at_25_C_kJ_per_mol": {"ωB97M-V": 23.9, "PBE0-D3(BJ)": 15.1, "r²SCAN-D4": 10.3, "LC-ωPBE-D3(BJ)": 17.2, "ωB97M-V in C-PCM": 19.1}, "energy_without_thermal_terms_by_ωB97M-V_kJ_per_mol": -52.1, "centre": "Si6", "centre's_charge": 1.86, "centre's_neighbours": [{"atoms": "Si6–O11", "group": "O(Si), which leaves", "length_ang": 1.662, "bond_order": 0.68, "charge": -1.01, "hydrogen_bonds_accepted": 1}, {"atoms": "Si6–O5", "group": "O(P)", "length_ang": 1.696, "bond_order": 0.59, "charge": -0.95, "hydrogen_bonds_accepted": 0, "angle_from_the_leaving_atom": 117}, {"atoms": "Si6–O7", "group": "O(Si)", "length_ang": 1.643, "bond_order": 0.71, "charge": -1.0, "hydrogen_bonds_accepted": 0, "angle_from_the_leaving_atom": 123}, {"atoms": "Si6–O9", "group": "O(Si)", "length_ang": 1.736, "bond_order": 0.56, "charge": -1.0, "hydrogen_bonds_accepted": 1, "angle_from_the_leaving_atom": 94}, {"atoms": "Si6–O17", "group": "O(P)", "length_ang": 1.88, "bond_order": 0.43, "charge": -0.96, "hydrogen_bonds_accepted": 1, "angle_from_the_leaving_atom": 88}]}, {"point": "saddle 2", "what": "Between the two ends of its descents, H22 moves from O20 to O9.", "unstable_mode_per_cm": "534i", "that_mode_mostly_changes": ["O20–H22", "O9–H22"], "free_energy_at_25_C_kJ_per_mol": {"ωB97M-V": 34.1, "PBE0-D3(BJ)": 20.9, "r²SCAN-D4": 19.9, "LC-ωPBE-D3(BJ)": 24.1, "ωB97M-V in C-PCM": 32.1}, "energy_without_thermal_terms_by_ωB97M-V_kJ_per_mol": -39.3, "note": "By ωB97M-V, with the thermal terms, it lies under a neighbouring minimum, and so is no barrier from that side.", "centre": "Si6", "centre's_charge": 1.88, "centre's_neighbours": [{"atoms": "Si6–O11", "group": "O(Si), which leaves", "length_ang": 1.659, "bond_order": 0.69, "charge": -1.0, "hydrogen_bonds_accepted": 1}, {"atoms": "Si6–O5", "group": "O(P)", "length_ang": 1.67, "bond_order": 0.63, "charge": -0.97, "hydrogen_bonds_accepted": 0, "angle_from_the_leaving_atom": 117}, {"atoms": "Si6–O7", "group": "O(Si)", "length_ang": 1.642, "bond_order": 0.7, "charge": -1.0, "hydrogen_bonds_accepted": 0, "angle_from_the_leaving_atom": 123}, {"atoms": "Si6–O9", "group": "OH(Si)", "length_ang": 1.853, "bond_order": 0.44, "charge": -0.89, "hydrogen_bonds_accepted": 0, "angle_from_the_leaving_atom": 91}, {"atoms": "Si6–O17", "group": "O(P)", "length_ang": 1.784, "bond_order": 0.51, "charge": -0.96, "hydrogen_bonds_accepted": 0, "angle_from_the_leaving_atom": 92}], "other_changing_bonds": [{"atoms": "O9–H22", "length_ang": 1.184, "bond_order": 0.43}, {"atoms": "O20–H22", "length_ang": 1.236, "bond_order": 0.39}]}, {"point": "intermediate 2", "what": "an adduct", "molecules": "Si₄H₁₄P₂O₁₁ + 3 H₂O", "energy_without_thermal_terms_by_ωB97M-V_kJ_per_mol": -41.6, "note": "It's the same molecule as intermediate 3, but for its conformer and any protons away from the centre, with a like group named as the one that leaves. So no saddle need be crossed between them.", "centre": "Si6", "centre's_charge": 1.89, "centre's_neighbours": [{"atoms": "Si6–O11", "group": "O(Si), which leaves", "length_ang": 1.651, "bond_order": 0.7, "charge": -1.0, "hydrogen_bonds_accepted": 1}, {"atoms": "Si6–O5", "group": "O(P)", "length_ang": 1.661, "bond_order": 0.65, "charge": -0.97, "hydrogen_bonds_accepted": 0, "angle_from_the_leaving_atom": 117}, {"atoms": "Si6–O7", "group": "O(Si)", "length_ang": 1.637, "bond_order": 0.71, "charge": -1.0, "hydrogen_bonds_accepted": 0, "angle_from_the_leaving_atom": 123}, {"atoms": "Si6–O9", "group": "OH(Si)", "length_ang": 1.913, "bond_order": 0.39, "charge": -0.84, "hydrogen_bonds_accepted": 0, "angle_from_the_leaving_atom": 90}, {"atoms": "Si6–O17", "group": "O(P)", "length_ang": 1.763, "bond_order": 0.53, "charge": -0.96, "hydrogen_bonds_accepted": 0, "angle_from_the_leaving_atom": 93}]}, {"point": "intermediate 3", "what": "an adduct", "molecules": "Si₄H₁₄P₂O₁₁ + 3 H₂O", "free_energy_at_25_C_kJ_per_mol": {"ωB97M-V": 27.1, "PBE0-D3(BJ)": 21.3, "r²SCAN-D4": 19.8, "LC-ωPBE-D3(BJ)": 21.1, "ωB97M-V in C-PCM": 21.6}, "energy_without_thermal_terms_by_ωB97M-V_kJ_per_mol": -47.6, "note": "It's the same molecule as intermediate 2, but for its conformer and any protons away from the centre, with a like group named as the one that leaves. So no saddle need be crossed between them.", "centre": "Si6", "centre's_charge": 1.88, "centre's_neighbours": [{"atoms": "Si6–O11", "group": "OH(Si), which leaves", "length_ang": 1.906, "bond_order": 0.39, "charge": -0.84, "hydrogen_bonds_accepted": 0}, {"atoms": "Si6–O5", "group": "O(P)", "length_ang": 1.76, "bond_order": 0.52, "charge": -0.97, "hydrogen_bonds_accepted": 0, "angle_from_the_leaving_atom": 176}, {"atoms": "Si6–O7", "group": "O(Si)", "length_ang": 1.64, "bond_order": 0.7, "charge": -1.0, "hydrogen_bonds_accepted": 0, "angle_from_the_leaving_atom": 85}, {"atoms": "Si6–O9", "group": "O(Si)", "length_ang": 1.64, "bond_order": 0.72, "charge": -1.01, "hydrogen_bonds_accepted": 0, "angle_from_the_leaving_atom": 90}, {"atoms": "Si6–O17", "group": "O(P)", "length_ang": 1.67, "bond_order": 0.64, "charge": -0.96, "hydrogen_bonds_accepted": 0, "angle_from_the_leaving_atom": 85}]}, {"point": "saddle 3", "what": "Between the two ends of its descents, Si6–O11 breaks.", "unstable_mode_per_cm": "72i", "that_mode_mostly_changes": ["Si6–O11"], "free_energy_at_25_C_kJ_per_mol": {"ωB97M-V": 36.6, "PBE0-D3(BJ)": 30.6, "r²SCAN-D4": 29.4, "LC-ωPBE-D3(BJ)": 32.7, "ωB97M-V in C-PCM": 28.7}, "energy_without_thermal_terms_by_ωB97M-V_kJ_per_mol": -41.1, "centre": "Si6", "centre's_charge": 1.9, "centre's_neighbours": [{"atoms": "Si6–O11", "group": "OH(Si), which leaves", "length_ang": 2.156, "bond_order": 0.25, "charge": -0.84, "hydrogen_bonds_accepted": 0}, {"atoms": "Si6–O5", "group": "O(P)", "length_ang": 1.716, "bond_order": 0.57, "charge": -0.97, "hydrogen_bonds_accepted": 0, "angle_from_the_leaving_atom": 178}, {"atoms": "Si6–O7", "group": "O(Si)", "length_ang": 1.619, "bond_order": 0.73, "charge": -1.0, "hydrogen_bonds_accepted": 0, "angle_from_the_leaving_atom": 82}, {"atoms": "Si6–O9", "group": "O(Si)", "length_ang": 1.617, "bond_order": 0.75, "charge": -1.0, "hydrogen_bonds_accepted": 0, "angle_from_the_leaving_atom": 84}, {"atoms": "Si6–O17", "group": "O(P)", "length_ang": 1.655, "bond_order": 0.66, "charge": -0.96, "hydrogen_bonds_accepted": 0, "angle_from_the_leaving_atom": 82}]}, {"point": "the products' complex", "molecules": "Si₃H₁₀P₂O₁₀ + SiH₄O + 3 H₂O", "free_energy_at_25_C_kJ_per_mol": {"ωB97M-V": 3.7, "PBE0-D3(BJ)": -9.4, "r²SCAN-D4": -7.5, "LC-ωPBE-D3(BJ)": -3.5, "ωB97M-V in C-PCM": 3.4}, "energy_without_thermal_terms_by_ωB97M-V_kJ_per_mol": -64.2, "centre": "Si6", "centre's_charge": 1.96, "centre's_neighbours": [{"atoms": "Si6–O11", "group": "OH(Si), which leaves", "length_ang": 3.761, "bond_order": 0, "charge": -0.87, "hydrogen_bonds_accepted": 1}, {"atoms": "Si6–O5", "group": "O(P)", "length_ang": 1.634, "bond_order": 0.69, "charge": -0.97, "hydrogen_bonds_accepted": 0}, {"atoms": "Si6–O7", "group": "O(Si)", "length_ang": 1.597, "bond_order": 0.78, "charge": -1.0, "hydrogen_bonds_accepted": 0}, {"atoms": "Si6–O9", "group": "O(Si)", "length_ang": 1.602, "bond_order": 0.77, "charge": -1.01, "hydrogen_bonds_accepted": 0}, {"atoms": "Si6–O17", "group": "O(P)", "length_ang": 1.638, "bond_order": 0.67, "charge": -0.97, "hydrogen_bonds_accepted": 0}]}], "barrier": {"at_25_C_kJ_per_mol": {"ωB97M-V": 44.9, "PBE0-D3(BJ)": 49.1, "r²SCAN-D4": 50.6, "LC-ωPBE-D3(BJ)": 46.1, "ωB97M-V in C-PCM": 46.6}, "range_over_the_methods_kJ_per_mol": 5.7, "that_range_as_percent_of_ωB97M-V's_barrier": 13, "by_ωB97M-V_it_runs": "from the reactants' complex to saddle 3", "its_parts_by_ωB97M-V_kJ_per_mol": {"energy_in_a_vacuum": 48.7, "the_continuum": -13.3, "zero_point_energy": 3.7, "thermal_enthalpy": -4.2, "minus_T_times_entropy": 10.0}, "the_same_rise_by_the_structures'_B3LYP-D4_kJ_per_mol": 49.3}, "rates": [{"celsius": 25, "barrier_by_ωB97M-V_kJ_per_mol": 44.9, "log10_of_the_rate_per_second_with_1_mol_per_L_of_etchant": {"ωB97M-V": 4.9, "PBE0-D3(BJ)": 4.2, "r²SCAN-D4": 3.9, "LC-ωPBE-D3(BJ)": 4.7, "ωB97M-V in C-PCM": 4.6}, "log10_of_the_dilute_rate_constant_from_the_separate_reactants_by_ωB97M-V_L_per_mol_s": 6.4}, {"celsius": 80, "barrier_by_ωB97M-V_kJ_per_mol": 50.0, "log10_of_the_rate_per_second_with_1_mol_per_L_of_etchant": {"ωB97M-V": 5.5, "PBE0-D3(BJ)": 5.4, "r²SCAN-D4": 5.2, "LC-ωPBE-D3(BJ)": 5.9, "ωB97M-V in C-PCM": 5.7}}, {"celsius": 160, "barrier_by_ωB97M-V_kJ_per_mol": 69.4, "log10_of_the_rate_per_second_with_1_mol_per_L_of_etchant": {"ωB97M-V": 4.6, "PBE0-D3(BJ)": 5.3, "r²SCAN-D4": 5.4, "LC-ωPBE-D3(BJ)": 5.1, "ωB97M-V in C-PCM": 5.0}}], "another_path": {"mechanism": "associative: the centre takes a new group, and the bond breaks afterwards", "points": ["the reactants' complex", "saddle 1", "intermediate 1", {"point": "saddle 4", "what": "Between the two ends of its descents, H35 moves from O18 to O11.", "unstable_mode_per_cm": "543i", "that_mode_mostly_changes": ["O18–H35", "O11–H35"], "free_energy_at_25_C_kJ_per_mol": {"ωB97M-V": 41.6, "PBE0-D3(BJ)": 28.6, "r²SCAN-D4": 23.6, "LC-ωPBE-D3(BJ)": 29.3, "ωB97M-V in C-PCM": 45.4}, "energy_without_thermal_terms_by_ωB97M-V_kJ_per_mol": -30.9, "centre": "Si6", "centre's_charge": 1.87, "centre's_neighbours": [{"atoms": "Si6–O11", "group": "OH(Si), which leaves", "length_ang": 1.842, "bond_order": 0.44, "charge": -0.89, "hydrogen_bonds_accepted": 0}, {"atoms": "Si6–O5", "group": "O(P)", "length_ang": 1.79, "bond_order": 0.49, "charge": -0.96, "hydrogen_bonds_accepted": 0, "angle_from_the_leaving_atom": 177}, {"atoms": "Si6–O7", "group": "O(Si)", "length_ang": 1.645, "bond_order": 0.69, "charge": -1.0, "hydrogen_bonds_accepted": 0, "angle_from_the_leaving_atom": 88}, {"atoms": "Si6–O9", "group": "O(Si)", "length_ang": 1.645, "bond_order": 0.71, "charge": -1.01, "hydrogen_bonds_accepted": 0, "angle_from_the_leaving_atom": 91}, {"atoms": "Si6–O17", "group": "O(P)", "length_ang": 1.673, "bond_order": 0.64, "charge": -0.97, "hydrogen_bonds_accepted": 0, "angle_from_the_leaving_atom": 87}], "other_changing_bonds": [{"atoms": "O11–H35", "length_ang": 1.191, "bond_order": 0.43}, {"atoms": "O18–H35", "length_ang": 1.228, "bond_order": 0.4}]}, "intermediate 3", "saddle 3", "the products' complex"], "barrier_at_25_C_kJ_per_mol": {"ωB97M-V": 49.9, "PBE0-D3(BJ)": 49.1, "r²SCAN-D4": 50.6, "LC-ωPBE-D3(BJ)": 46.1, "ωB97M-V in C-PCM": 59.9}}, "net_reaction": {"about": "That bond's reaction with the neutral reagent, between separate molecules in the continuum with no explicit water, each at 1 mol/L but for water, which is pure. Against eight measured equilibria, ωB97M-V's net reactions are 28 kJ/mol (109%) too favourable for the four in which HF replaces a borate's OH, and 6 (47%) off on average for the rest.", "smiles": "O=P(O)(O)O + O=P(O)(O)O[Si](O[SiH3])(O[SiH3])O[SiH3] >> O=P(O)(O)O[Si](O[SiH3])(O[SiH3])OP(=O)(O)O + O[SiH3]", "free_energy_at_25_C_kJ_per_mol": {"ωB97M-V": -2.9, "PBE0-D3(BJ)": -6.3, "r²SCAN-D4": -6.6, "LC-ωPBE-D3(BJ)": -4.1, "CCSD(T)": -1.1, "ωB97M-V in C-PCM": -11.6}, "energy_without_thermal_terms_by_ωB97M-V_kJ_per_mol": -11.9}, "other_saddles_or_held_points": {"about": "These are the structures' own B3LYP-D4 energies, with no thermal terms, above the reactants' complex. None is on the paths above.", "list": [{"between": ["the products' complex", "intermediate 1"], "is_a_saddle": true, "energy_kJ_per_mol": 57.5, "changing_bonds_ang": ["Si–O 1.89", "O–H 1.17", "O–H 1.25"]}]}, "starts_in_the_search": 10278, "series": ["Si(OSiH₃)₂R–OSiH₃, in which what changes is the group R on the centre", "Si(OPO(OH)₂)(OSiH₃)₂–OSiH₃ with each etchant"], "structures_ang": {"the separate cluster": ["O 1.586 0.119 -1.741", "P 0.294 0.840 -2.313", "O -0.358 -0.110 -3.392", "O 0.498 2.179 -2.879", "O -0.641 0.775 -1.058", "Si -0.446 0.424 0.556", "O -1.804 0.864 1.280", "Si -3.263 0.453 1.939", "O -0.187 -1.156 0.706", "Si 0.298 -2.589 0.040", "O 0.787 1.284 1.123", "Si 2.431 1.414 1.262", "H -0.530 -1.027 -3.108", "H 2.381 0.144 -2.303", "H -3.384 1.135 3.246", "H -4.337 0.903 1.026", "H -3.325 -1.017 2.117", "H -0.095 -2.618 -1.389", "H 1.767 -2.717 0.167", "H -0.378 -3.677 0.780", "H 2.941 2.296 0.190", "H 2.716 2.009 2.587", "H 3.048 0.072 1.163"], "the reactants' complex": ["O 0.026 1.330 -2.047", "P -0.112 -0.213 -2.226", "O 0.895 -0.605 -3.344", "O -1.487 -0.689 -2.540", "O 0.387 -0.881 -0.890", "Si 1.294 -0.680 0.462", "O 0.654 -1.557 1.643", "Si -0.160 -1.641 3.080", "O 1.398 0.875 0.807", "Si 1.486 2.322 1.581", "O 2.770 -1.275 0.109", "Si 3.891 -2.253 0.861", "O -1.329 2.379 -0.166", "P -2.358 1.683 0.662", "O -3.746 1.578 -0.051", "O -2.637 2.426 2.031", "O -1.943 0.271 1.165", "O -3.640 0.970 -2.526", "O 3.361 -0.456 -2.611", "O -2.629 -1.710 -0.267", "H 1.891 -0.539 -3.108", "H -2.293 -1.443 -1.156", "H -0.210 -0.303 3.709", "H 0.590 -2.576 3.950", "H -1.522 -2.165 2.844", "H 0.346 2.468 2.510", "H 2.753 2.359 2.350", "H 1.488 3.404 0.574", "H 4.164 -1.731 2.219", "H 3.364 -3.633 0.943", "H 5.111 -2.210 0.028", "H -0.533 1.756 -1.296", "H -3.711 1.362 -1.061", "H -2.689 3.396 1.968", "H -3.459 1.745 -3.079", "H -2.840 0.393 -2.607", "H 3.937 -1.085 -3.075", "H 3.334 -0.766 -1.683", "H -2.248 -0.536 0.594", "H -3.593 -1.770 -0.359"], "saddle 1": ["O 3.544 -1.350 -1.202", "P 2.380 -0.362 -1.432", "O 3.035 0.996 -1.795", "O 1.452 -0.884 -2.520", "O 1.622 -0.181 -0.094", "Si 0.119 -0.415 0.633", "O -0.331 0.585 1.849", "Si -1.180 1.985 2.069", "O 0.774 -1.608 1.696", "Si 0.545 -1.811 3.317", "O -0.938 -1.460 -0.103", "Si -1.029 -3.120 -0.102", "O -1.790 2.236 -2.358", "P -1.400 0.828 -1.837", "O -2.780 0.153 -1.450", "O -0.711 0.081 -2.961", "O -0.528 0.942 -0.582", "O 1.471 2.920 -1.204", "O -3.094 3.832 -0.835", "O 2.980 -2.924 0.685", "H 2.435 1.822 -1.618", "H 2.172 -2.504 1.074", "H -0.481 3.138 1.458", "H -1.269 2.185 3.534", "H -2.546 1.868 1.509", "H 1.121 -3.133 3.664", "H -0.896 -1.807 3.668", "H 1.242 -0.765 4.104", "H -2.100 -3.460 -1.065", "H 0.254 -3.709 -0.546", "H -1.389 -3.633 1.239", "H 1.143 3.419 -1.969", "H -2.627 -0.638 -0.893", "H 0.414 -0.402 -2.744", "H 0.700 2.406 -0.885", "H -2.302 2.857 -1.723", "H -3.562 3.337 -0.142", "H -2.494 4.425 -0.354", "H 2.689 -3.793 0.366", "H 3.356 -2.055 -0.448"], "intermediate 1": ["O 3.208 -1.702 -0.588", "P 2.095 -0.740 -1.037", "O 2.752 0.443 -1.766", "O 1.121 -1.524 -1.945", "O 1.349 -0.214 0.207", "Si -0.171 -0.192 0.959", "O -0.542 1.058 1.960", "Si -1.282 2.530 1.832", "O 0.441 -1.169 2.257", "Si 0.220 -0.998 3.883", "O -1.282 -1.330 0.478", "Si -1.446 -2.937 0.861", "O -2.033 1.933 -2.375", "P -1.622 0.584 -1.698", "O -3.036 0.074 -1.195", "O -0.964 -0.362 -2.663", "O -0.745 0.886 -0.470", "O 1.404 2.519 -1.631", "O -0.134 2.952 -3.886", "O 2.577 -2.760 1.592", "H 2.192 1.361 -1.754", "H 1.788 -2.225 1.865", "H -2.649 2.399 1.278", "H -0.485 3.459 0.999", "H -1.366 3.065 3.212", "H -1.214 -0.839 4.228", "H 0.983 0.152 4.425", "H 0.729 -2.243 4.510", "H -2.534 -3.444 -0.006", "H -0.195 -3.674 0.574", "H -1.827 -3.115 2.281", "H 0.959 2.720 -2.489", "H -2.914 -0.603 -0.497", "H 0.249 -1.036 -2.277", "H 0.675 2.218 -1.052", "H -0.268 3.864 -4.192", "H -1.345 2.328 -2.995", "H 0.075 2.437 -4.683", "H 2.248 -3.667 1.481", "H 2.988 -2.209 0.316"], "saddle 2": ["O 2.982 -2.450 -0.847", "P 2.284 -1.249 -1.378", "O 3.292 -0.260 -2.039", "O 1.197 -1.664 -2.430", "O 1.560 -0.438 -0.255", "Si 0.148 -0.104 0.571", "O 0.108 1.167 1.610", "Si -0.372 2.750 1.587", "O 0.787 -1.102 1.996", "Si 0.855 -0.537 3.584", "O -1.116 -1.159 0.371", "Si -1.674 -2.505 1.180", "O -1.804 2.170 -2.491", "P -1.181 0.803 -2.091", "O -2.395 -0.184 -1.833", "O -0.287 0.330 -3.199", "O -0.452 0.946 -0.741", "O 2.155 1.589 -3.406", "O -3.675 3.158 -1.027", "O 2.199 -3.019 1.568", "H 2.874 0.519 -2.567", "H 1.457 -2.053 1.777", "H 0.389 3.521 0.578", "H -0.092 3.281 2.939", "H -1.825 2.847 1.313", "H -0.482 -0.118 4.044", "H 1.849 0.545 3.737", "H 1.299 -1.719 4.361", "H -2.917 -2.895 0.478", "H -0.686 -3.604 1.106", "H -1.971 -2.176 2.591", "H 2.123 2.440 -2.942", "H -2.207 -0.736 -1.037", "H 0.623 -0.913 -2.801", "H 1.226 1.253 -3.402", "H -2.541 2.543 -1.889", "H -4.499 2.653 -1.121", "H -3.448 3.094 -0.084", "H 1.664 -3.831 1.560", "H 2.552 -2.895 0.630"], "intermediate 2": ["O 3.020 -2.431 -0.864", "P 2.304 -1.238 -1.377", "O 3.293 -0.217 -2.023", "O 1.220 -1.651 -2.433", "O 1.565 -0.450 -0.242", "Si 0.140 -0.097 0.534", "O 0.100 1.146 1.598", "Si -0.361 2.738 1.598", "O 0.793 -1.107 2.022", "Si 0.900 -0.505 3.606", "O -1.101 -1.173 0.364", "Si -1.696 -2.491 1.194", "O -1.810 2.159 -2.511", "P -1.185 0.793 -2.119", "O -2.395 -0.197 -1.860", "O -0.286 0.325 -3.223", "O -0.452 0.936 -0.767", "O 2.142 1.632 -3.379", "O -3.682 3.128 -1.043", "O 2.184 -3.123 1.565", "H 2.864 0.560 -2.543", "H 1.367 -1.980 1.820", "H 0.422 3.508 0.606", "H -0.087 3.241 2.962", "H -1.809 2.853 1.308", "H -0.435 -0.085 4.066", "H 1.891 0.585 3.696", "H 1.367 -1.671 4.390", "H -2.938 -2.871 0.486", "H -0.726 -3.607 1.153", "H -1.998 -2.122 2.594", "H 2.077 2.469 -2.893", "H -2.212 -0.758 -1.071", "H 0.646 -0.906 -2.810", "H 1.223 1.274 -3.404", "H -2.551 2.527 -1.907", "H -4.502 2.616 -1.136", "H -3.453 3.063 -0.101", "H 1.621 -3.911 1.499", "H 2.540 -2.965 0.647"], "intermediate 3": ["O -1.775 3.640 -1.127", "P -1.627 2.186 -1.386", "O -0.688 1.823 -2.595", "O -3.035 1.581 -1.787", "O -1.087 1.437 -0.144", "Si -0.643 -0.208 0.299", "O -1.244 -0.033 1.814", "Si -2.012 1.170 2.658", "O -1.536 -0.884 -0.899", "Si -2.032 -2.373 -1.427", "O -0.104 -1.938 0.886", "Si -0.475 -2.593 2.409", "O 1.724 1.768 -1.696", "P 1.936 1.263 -0.307", "O 3.370 0.707 -0.034", "O 1.771 2.336 0.805", "O 0.983 0.054 0.017", "O 1.706 -3.126 -0.373", "O 0.340 4.404 0.435", "O 3.861 -1.596 -1.173", "H 0.296 1.815 -2.332", "H -3.033 0.607 -1.839", "H -1.131 2.351 2.796", "H -2.305 0.604 3.994", "H -3.276 1.552 1.989", "H -0.882 -3.147 -1.949", "H -3.005 -2.122 -2.514", "H -2.684 -3.122 -0.328", "H 0.099 -3.956 2.352", "H -1.938 -2.663 2.570", "H 0.170 -1.822 3.488", "H 3.913 -1.517 -2.140", "H 3.593 -0.169 -0.486", "H -0.443 4.211 -0.140", "H 0.665 -2.406 0.343", "H 2.463 -2.566 -0.672", "H 0.842 5.090 -0.031", "H 1.177 3.161 0.608", "H 1.340 -3.523 -1.179", "H 4.705 -1.996 -0.904"], "saddle 3": ["O -0.890 3.925 -0.975", "P -1.353 2.518 -1.048", "O -0.900 1.734 -2.330", "O -2.933 2.504 -1.116", "O -0.904 1.704 0.195", "Si -0.467 0.110 0.659", "O -0.956 0.196 2.200", "Si -1.748 1.264 3.190", "O -1.339 -0.689 -0.444", "Si -2.172 -2.102 -0.650", "O 0.153 -1.857 1.286", "Si 0.088 -2.412 2.869", "O 1.431 0.640 -2.056", "P 2.157 0.620 -0.746", "O 3.269 -0.473 -0.644", "O 2.908 1.925 -0.398", "O 1.161 0.294 0.423", "O 1.911 -2.720 -0.501", "O 1.824 4.156 -0.846", "O 1.009 -2.001 -2.916", "H 0.028 1.329 -2.287", "H -3.343 1.622 -1.166", "H -0.937 2.490 3.362", "H -1.921 0.579 4.489", "H -3.068 1.604 2.612", "H -3.182 -1.844 -1.701", "H -2.845 -2.484 0.613", "H -1.265 -3.184 -1.089", "H 0.705 -3.759 2.861", "H -1.326 -2.500 3.284", "H 0.848 -1.521 3.772", "H 1.061 -1.039 -2.724", "H 2.890 -1.407 -0.568", "H 2.433 2.834 -0.606", "H 0.818 -2.267 0.656", "H 1.503 -2.639 -1.408", "H 0.834 4.104 -0.903", "H 2.114 4.512 -1.700", "H 2.307 -3.604 -0.442", "H 0.099 -2.161 -3.206"], "the products' complex": ["O 1.131 2.268 -3.378", "P 1.001 0.985 -2.664", "O -0.211 0.145 -3.182", "O 2.305 0.127 -2.735", "O 0.746 1.186 -1.106", "Si -0.545 1.055 -0.112", "O -0.142 1.742 1.271", "Si -0.566 2.227 2.797", "O -1.848 1.711 -0.774", "Si -3.125 1.477 -1.805", "O 2.656 -0.308 1.316", "Si 3.310 1.192 1.614", "O -1.698 -2.492 1.402", "P -0.408 -1.860 0.817", "O 0.459 -1.435 2.044", "O 0.277 -2.766 -0.146", "O -0.870 -0.536 0.099", "O -3.211 -0.769 2.559", "O 2.668 -1.713 -0.952", "O -0.298 -2.368 -2.795", "H -0.237 -0.872 -3.002", "H 2.420 -0.624 -2.059", "H -0.195 1.167 3.757", "H 0.172 3.473 3.092", "H -2.027 2.468 2.837", "H -3.324 0.028 -2.024", "H -4.322 2.069 -1.168", "H -2.838 2.162 -3.084", "H 2.644 1.687 2.838", "H 4.769 1.071 1.850", "H 3.077 2.114 0.480", "H -2.330 -1.839 1.879", "H 1.346 -0.984 1.827", "H 3.357 -2.365 -1.154", "H -3.393 -0.041 1.942", "H -4.086 -1.104 2.817", "H 2.820 -0.784 0.458", "H 1.848 -2.220 -0.727", "H -1.187 -2.704 -2.990", "H -0.142 -2.570 -1.840"], "saddle 4": ["O -0.926 3.856 -0.504", "P -1.213 2.430 -0.854", "O -0.722 2.002 -2.281", "O -2.785 2.258 -0.898", "O -0.582 1.488 0.183", "Si -0.298 -0.253 0.484", "O -0.768 -0.093 2.052", "Si -1.247 1.158 3.021", "O -1.363 -0.672 -0.697", "Si -2.258 -1.970 -1.176", "O 0.064 -2.025 0.832", "Si -0.162 -2.811 2.298", "O 1.660 1.055 -2.092", "P 2.250 0.880 -0.715", "O 3.579 0.024 -0.928", "O 2.582 2.120 0.073", "O 1.330 -0.088 0.130", "O 1.462 -2.987 -0.890", "O 1.198 3.990 0.884", "O 1.275 -1.513 -3.039", "H 0.235 1.646 -2.284", "H -3.096 1.367 -1.138", "H -0.189 2.193 3.106", "H -1.477 0.576 4.363", "H -2.503 1.764 2.523", "H -1.418 -2.956 -1.895", "H -3.304 -1.454 -2.090", "H -2.897 -2.624 -0.009", "H 0.264 -4.207 2.038", "H -1.587 -2.790 2.685", "H 0.686 -2.229 3.359", "H 0.405 -1.587 -3.460", "H 4.108 -0.113 -0.124", "H 0.962 3.810 1.812", "H 0.747 -2.528 -0.004", "H 1.378 -2.427 -1.734", "H 0.315 3.993 0.341", "H 1.780 3.156 0.532", "H 1.152 -3.879 -1.119", "H 1.366 -0.562 -2.788"]}, "run_times": ["search by a learned potential (OrbMol-v2) plus a model of solvation (40 atoms): 977 s on 32 vCPUs (AMD EPYC).", "convergence of saddles, with the descents to their ends, by B3LYP-D4 in C-PCM water, in PySCF, 5 runs (40 atoms): 1,907 to 3,085 s each on 32 vCPUs (AMD EPYC).", "relaxation of the lowest candidates by B3LYP-D4 in C-PCM water, in PySCF, 7 runs (40 atoms): 440 to 1,972 s each on 32 vCPUs (AMD EPYC, Intel Xeon).", "vibrations by B3LYP-D4 in C-PCM water, in PySCF, 23 runs (25 to 40 atoms): 767 to 2,612 s each on 32 vCPUs (AMD EPYC, Intel Xeon).", "def2-TZVPD single points in PySCF, in four functionals in SMD water, and in ωB97M-V also in C-PCM and a vacuum, 11 runs (40 atoms): 968 to 1,562 s each on 16 vCPUs (AMD EPYC, Intel Xeon).", "search by a learned potential (OrbMol-v2) plus a model of solvation, 3 runs (17 to 25 atoms): 428 to 609 s each on 16 vCPUs (AMD EPYC, Intel Xeon).", "relaxation of the lowest candidates by B3LYP-D4 in C-PCM water, in PySCF (23 atoms): 603 s on 8 vCPUs (AMD EPYC).", "vibrations by B3LYP-D4 in C-PCM water, in PySCF, 2 runs (17 to 23 atoms): 212 to 815 s each on 16 vCPUs (AMD EPYC).", "relaxation of the lowest candidates by B3LYP-D4 in C-PCM water, in PySCF, 3 runs (6 to 17 atoms): 17 to 276 s each on 4 vCPUs (AMD EPYC).", "search by a learned potential (OrbMol-v2) plus a model of solvation, 2 runs (6 to 8 atoms): 18 to 161 s each on 4 vCPUs (AMD EPYC).", "vibrations by B3LYP-D4 in C-PCM water, in PySCF, 2 runs (6 to 8 atoms): 21 to 79 s each on 4 vCPUs (AMD EPYC).", "relaxation of the lowest candidates by B3LYP-D4 in C-PCM water, in PySCF (25 atoms): 831 s on 16 vCPUs (Intel Xeon).", "def2-TZVPD single points in PySCF, in four functionals in SMD water, and in ωB97M-V also in C-PCM and a vacuum, 4 runs (6 to 23 atoms): 39 to 795 s each on 4 vCPUs (AMD EPYC).", "def2-TZVPD single points in PySCF, in four functionals in SMD water, and in ωB97M-V also in C-PCM and a vacuum (25 atoms): 729 s on 8 vCPUs (AMD EPYC)."]}